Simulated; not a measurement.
{"material": "amorphous SiO₂/largely crystalline HfO₂ with an oxide layer of 75% Tc and 25% Nb", "family": "dipole layers between amorphous silica and largely crystalline hafnia", "design": {"dopant": "Nb", "codopant": "Tc", "share": 75}, "added_cations_1e14_per_cm2": {"Nb": 1.81, "Tc": 5.44}, "method": "Learned potentials made this structure. NEP89 quenched the two films, and PET-MAD relaxed them, and then, with every mass set to 25 u, melted the middle of the stack at 5000 K, held it at 3200 K for 4.5 ps, cooled it to 1400 K in 9 ps and then to 100 K, and relaxed it. r²SCAN at 500 eV (PAW, Γ point, dipole correction) then relaxed it for up to 12 steps, towards 0.12 eV/Å. Atoms tagged 0 stayed where the potentials put them, and those tagged 2 moved as one body. The undoped stacks' and crystalline oxides' values were calculated beforehand in the DFT code, with the same PAW files. A threshold shift is the vacuum step of a blank, which is the same stack with a layer of HfO₂, less this stack's. In trials with Tc alone, no chain of bonds joined the silica to the hafnia in 8 of 11 cells. The shift of such a cell is that of two separate faces with the oxide between them, and not of a bonded gate stack.", "check_against_measurements": "This method missed its check: for six elements, differences between mean shifts were 0.32 V off, where 0.25 was allowed and predicting no change gives 0.44. That supports a large change's direction, and not its size. The other quantities are unchecked. No measured shift was compared for Nb. No measured shift was compared for Tc.", "limits": "There is no silicon channel, gate metal or fixed charge, and the layer was put at the interface by hand. The potentials have no explicit long-range electrostatics. PET-MAD's energies favour large dipoles more than r²SCAN's do, so it probably exaggerates differences between layers. The slab's free faces can set its gap. The melt's height is fixed by an assumed volume for each oxide, which the added thickness mostly repeats.", "note": "This is one small glass. Its step scatters from glass to glass by 0.6 to 1.2 V, depending on the layer, so only the mean of many is a prediction. A state's shares are as the DFT code divides it among the atoms, and another division would give other shares.", "zero_of_the_shifts": "The blank only adds HfO₂ to HfO₂, which should shift nothing, yet its vacuum step lies 0.26 ± 0.05 V from that of the stack with no layer, for an unknown cause. So the zero of these shifts is unsure by about that much, and those from the blank were mostly more negative than the measured ones.", "r2SCAN": {"vacuum_step_hafnia_less_silica_eV": -0.028, "slab_gap_eV": 0.95, "highest_filled_state_shares": {"O": 0.94, "Si": 0.0, "Hf": 0.05, "Tc": 0.0, "Nb": 0.0}, "lowest_empty_state_shares": {"O": 0.49, "Si": 0.01, "Hf": 0.0, "Tc": 0.48, "Nb": 0.02}, "threshold_shift_V": -1.249, "largest_force_left_eV_per_angstrom": 0.167, "dopants": {"Nb": {"effective_coordination_number": 4.67, "oxygen_bond_angstrom": 1.925, "share_of_its_oxygens_on_Si": 0.1, "share_of_its_oxygens_on_Hf": 0.8}, "Tc": {"effective_coordination_number": 3.86, "oxygen_bond_angstrom": 1.711, "share_of_its_oxygens_on_Si": 0.08, "share_of_its_oxygens_on_Hf": 0.29}}, "Si_O_Si_bridges": 46, "oxygens_on_one_Si": 4, "O_O_bonds": 0}, "structure_from_the_learned_potentials": {"cell_angstrom": [10.5, 10.5, 32.0], "elements": "O O O O O O Si O Si Si Si O O O O O Si Si Si O O O O O O Si Si Si O O O Si O O O O Si O O O O Si O O O O Si Si O O Si Si O O Si O O O O O Si Si Si Si O O O Si O O O Si O O Hf O O Hf Hf Hf O O O Hf O O O O Hf O O O Hf O O Hf O O O O Hf O Hf O O Hf O O O O O O Hf Hf Hf O Hf Hf O O O Hf Hf O Hf O O O Hf O Hf O O O O O O O O Hf Hf O O Hf O O O O O Tc O O O O Tc O O O O O O O O O Tc O O O O O Tc O Nb Tc Tc Nb O O", "tags": "0100011001001011101011011001110111101000011011110111000011000001101010102222111211211221221221212221112212222111221111111222111212112121212222111111111111111111111111111111111111", "positions_angstrom": [[2.609, 7.785, 8.384], [7.042, 5.066, 11.68], [5.663, 5.964, 8.601], [4.306, 8.141, 6.436], [8.296, 1.01, 6.272], [6.757, 7.729, 11.952], [9.22, 2.424, 11.155], [8.242, 5.737, 7.596], [5.286, 4.387, 8.535], [0.0, 6.335, 13.23], [10.488, 8.053, 6.55], [6.395, 3.799, 7.525], [3.137, 3.948, 12.391], [2.153, 3.563, 5.816], [5.43, 3.74, 9.999], [1.297, 9.898, 9.43], [2.216, 5.052, 11.675], [8.825, 5.439, 6.109], [1.27, 8.301, 9.135], [3.838, 4.085, 7.873], [4.534, 0.661, 10.38], [2.966, 6.506, 11.794], [0.274, 1.742, 6.105], [7.634, 2.579, 10.926], [5.228, 9.811, 12.504], [6.728, 1.001, 6.602], [0.624, 3.317, 6.35], [3.954, 10.478, 11.762], [7.881, 6.78, 9.866], [9.874, 0.964, 10.827], [6.477, 1.127, 8.23], [5.757, 0.177, 9.403], [0.791, 5.152, 12.421], [6.841, 9.991, 10.447], [5.564, 2.952, 12.446], [6.797, 8.0, 7.62], [0.903, 3.496, 9.465], [1.538, 8.068, 6.032], [9.853, 0.628, 8.3], [2.889, 5.972, 6.36], [6.051, 10.086, 6.178], [2.027, 7.857, 11.882], [1.416, 1.952, 9.564], [4.785, 4.361, 5.456], [3.395, 1.297, 12.515], [1.926, 4.548, 10.142], [4.029, 2.738, 12.913], [0.376, 0.703, 9.541], [9.567, 6.902, 5.812], [9.982, 3.548, 10.281], [6.691, 9.353, 11.976], [7.742, 6.529, 11.473], [9.976, 4.324, 5.78], [4.895, 9.647, 8.5], [7.15, 6.618, 8.413], [6.222, 2.207, 5.619], [9.21, 4.348, 20.68], [1.073, 7.663, 10.581], [7.487, 4.775, 5.346], [0.604, 3.731, 7.904], [3.409, 4.463, 6.339], [5.507, 8.925, 7.182], [6.265, 3.812, 5.905], [6.432, 3.629, 11.268], [2.826, 9.278, 11.784], [0.049, 7.833, 8.201], [10.383, 5.838, 14.751], [2.859, 7.511, 6.8], [9.09, 6.577, 12.394], [9.984, 9.557, 6.201], [9.438, 8.161, 15.288], [9.77, 0.587, 6.693], [8.781, 3.627, 24.639], [1.788, 8.878, 24.646], [7.032, 10.292, 25.125], [3.532, 1.232, 26.654], [10.485, 7.511, 22.687], [1.808, 3.777, 22.464], [0.19, 6.199, 21.025], [5.283, 2.379, 26.227], [3.503, 2.021, 19.652], [7.025, 4.354, 22.869], [3.537, 8.923, 26.605], [7.013, 0.479, 21.142], [7.336, 0.692, 19.162], [1.784, 6.156, 24.837], [7.034, 6.483, 26.649], [7.951, 5.678, 16.019], [7.033, 5.042, 25.123], [1.784, 3.628, 24.642], [9.454, 2.703, 12.77], [5.286, 3.625, 24.641], [3.533, 10.291, 25.128], [6.646, 8.077, 19.563], [8.783, 8.876, 24.643], [8.832, 1.116, 18.127], [0.035, 6.483, 26.651], [5.282, 0.905, 24.839], [7.034, 1.233, 26.649], [5.623, 1.894, 21.617], [1.768, 8.644, 22.367], [7.175, 5.503, 19.107], [8.782, 2.38, 26.224], [3.535, 3.674, 26.599], [8.436, 0.103, 16.404], [1.786, 7.627, 26.229], [1.784, 0.906, 24.838], [0.033, 1.234, 26.652], [3.535, 6.481, 26.65], [3.507, 7.632, 22.463], [3.722, 10.345, 14.998], [3.526, 1.585, 17.094], [0.033, 10.293, 25.127], [3.534, 5.042, 25.123], [5.221, 8.548, 22.595], [0.011, 10.066, 23.008], [3.693, 0.735, 21.369], [5.133, 3.653, 22.5], [1.362, 4.524, 20.646], [6.727, 8.266, 15.312], [6.912, 7.522, 22.583], [5.284, 7.628, 26.225], [1.784, 2.379, 26.227], [0.033, 8.924, 26.602], [8.673, 8.509, 22.576], [1.439, 7.627, 20.655], [10.37, 1.91, 19.44], [8.783, 0.903, 24.837], [9.987, 6.22, 16.687], [5.282, 8.877, 24.64], [10.375, 0.738, 21.357], [3.574, 10.122, 23.04], [5.284, 6.154, 24.834], [0.94, 7.617, 17.166], [7.031, 8.925, 26.599], [9.53, 2.451, 15.661], [7.034, 3.676, 26.601], [1.795, 10.448, 21.107], [0.03, 3.675, 26.598], [0.033, 5.043, 25.124], [8.784, 7.628, 26.228], [8.784, 6.155, 24.837], [3.296, 2.398, 22.395], [8.906, 3.57, 22.481], [3.228, 4.425, 18.178], [5.462, 6.419, 17.066], [1.367, 2.224, 14.28], [0.31, 2.375, 22.41], [5.636, 3.179, 18.17], [1.116, 9.321, 17.621], [8.794, 7.151, 20.833], [7.046, 10.053, 23.007], [3.54, 4.828, 23.026], [7.75, 9.833, 13.105], [10.227, 1.921, 14.226], [4.778, 4.384, 20.547], [5.977, 1.06, 15.913], [1.186, 10.276, 16.24], [5.664, 5.789, 14.44], [8.828, 9.844, 21.034], [4.09, 2.725, 14.55], [0.034, 4.901, 22.952], [9.947, 0.225, 14.137], [2.548, 9.555, 18.449], [6.451, 6.528, 15.719], [8.501, 7.555, 17.692], [8.582, 3.126, 18.125], [10.243, 9.944, 18.53], [0.24, 4.438, 17.275], [8.458, 1.799, 21.722], [7.9, 6.999, 19.265], [0.981, 7.677, 13.118], [10.049, 3.855, 18.958], [4.275, 3.5, 19.098], [4.324, 1.268, 15.649], [8.31, 9.451, 14.964], [9.952, 5.967, 18.953], [5.207, 9.876, 21.002]]}, "structure_after_r2SCAN": {"cell_angstrom": [10.5, 10.5, 32.0], "elements": "O O O O O O Si O Si Si Si O O O O O Si Si Si O O O O O O Si Si Si O O O Si O O O O Si O O O O Si O O O O Si Si O O Si Si O O Si O O O O O Si Si Si Si O O O Si O O O Si O O Hf O O Hf Hf Hf O O O Hf O O O O Hf O O O Hf O O Hf O O O O Hf O Hf O O Hf O O O O O O Hf Hf Hf O Hf Hf O O O Hf Hf O Hf O O O Hf O Hf O O O O O O O O Hf Hf O O Hf O O O O O Tc O O O O Tc O O O O O O O O O Tc O O O O O Tc O Nb Tc Tc Nb O O", "tags": "0100011001001011101011011001110111101000011011110111000011000001101010102222111211211221221221212221112212222111221111111222111212112121212222111111111111111111111111111111111111", "positions_angstrom": [[2.609, 7.785, 8.384], [7.01, 5.109, 11.67], [5.663, 5.964, 8.601], [4.306, 8.141, 6.436], [8.296, 1.01, 6.272], [6.794, 7.801, 11.934], [9.182, 2.438, 11.151], [8.242, 5.737, 7.596], [5.286, 4.387, 8.535], [-0.074, 6.419, 13.272], [10.488, 8.053, 6.55], [6.395, 3.799, 7.525], [3.064, 3.931, 12.488], [2.153, 3.563, 5.816], [5.424, 3.743, 9.998], [1.268, 9.893, 9.451], [2.154, 5.046, 11.774], [8.825, 5.439, 6.109], [1.268, 8.297, 9.143], [3.838, 4.085, 7.873], [4.512, 0.687, 10.346], [2.922, 6.492, 11.848], [0.274, 1.742, 6.105], [7.592, 2.595, 10.977], [5.216, 9.84, 12.447], [6.728, 1.001, 6.602], [0.624, 3.317, 6.35], [3.928, 10.486, 11.721], [7.874, 6.798, 9.85], [9.836, 0.978, 10.831], [6.477, 1.127, 8.23], [5.734, 0.199, 9.382], [0.759, 5.179, 12.575], [6.835, 10.013, 10.376], [5.511, 3.007, 12.478], [6.797, 8.0, 7.62], [0.871, 3.5, 9.479], [1.538, 8.068, 6.032], [9.853, 0.628, 8.3], [2.889, 5.972, 6.36], [6.051, 10.086, 6.178], [2.006, 7.858, 11.894], [1.387, 1.955, 9.582], [4.785, 4.361, 5.456], [3.365, 1.305, 12.463], [1.855, 4.538, 10.235], [3.989, 2.721, 12.957], [0.35, 0.703, 9.56], [9.567, 6.902, 5.812], [9.921, 3.543, 10.236], [6.686, 9.419, 11.902], [7.73, 6.563, 11.453], [9.976, 4.324, 5.78], [4.895, 9.647, 8.5], [7.15, 6.618, 8.413], [6.222, 2.207, 5.619], [7.886, 4.784, 20.403], [1.081, 7.634, 10.573], [7.487, 4.775, 5.346], [0.604, 3.731, 7.904], [3.409, 4.463, 6.339], [5.507, 8.925, 7.182], [6.265, 3.812, 5.905], [6.394, 3.661, 11.297], [2.822, 9.268, 11.745], [0.049, 7.833, 8.201], [10.1, 6.08, 14.79], [2.859, 7.511, 6.8], [9.093, 6.618, 12.317], [9.984, 9.557, 6.201], [9.124, 8.437, 15.274], [9.77, 0.587, 6.693], [7.426, 4.067, 24.369], [0.434, 9.318, 24.376], [5.677, 10.732, 24.854], [2.177, 1.672, 26.383], [9.138, 7.949, 22.436], [0.468, 4.159, 22.226], [-1.15, 6.649, 20.818], [3.928, 2.819, 25.957], [2.157, 2.534, 19.308], [5.662, 4.773, 22.595], [2.182, 9.363, 26.334], [5.693, 0.922, 20.819], [6.258, 1.168, 18.891], [0.43, 6.596, 24.566], [5.68, 6.923, 26.378], [7.425, 5.93, 15.611], [5.678, 5.482, 24.853], [0.429, 4.068, 24.372], [9.485, 2.794, 12.739], [3.932, 4.065, 24.37], [2.178, 10.731, 24.858], [5.602, 8.648, 18.988], [7.428, 9.316, 24.372], [7.846, 1.511, 17.959], [-1.32, 6.922, 26.38], [3.927, 1.345, 24.568], [5.679, 1.673, 26.379], [4.266, 2.327, 21.259], [0.429, 9.106, 22.138], [5.964, 6.004, 18.729], [7.428, 2.82, 25.954], [2.18, 4.114, 26.328], [7.918, 0.504, 16.143], [0.431, 8.067, 25.958], [0.429, 1.346, 24.568], [-1.322, 1.674, 26.381], [2.181, 6.921, 26.379], [2.158, 8.099, 22.213], [3.111, 10.293, 14.839], [2.79, 1.488, 16.957], [-1.321, 10.733, 24.857], [2.179, 5.482, 24.852], [3.888, 9.006, 22.317], [-1.35, 10.467, 22.788], [2.358, 1.13, 21.014], [3.784, 4.051, 22.234], [-0.008, 4.865, 20.348], [6.37, 8.578, 14.846], [5.571, 7.954, 22.26], [3.93, 8.068, 25.954], [0.429, 2.819, 25.956], [-1.322, 9.364, 26.332], [7.305, 8.944, 22.313], [0.083, 8.091, 20.385], [9.195, 2.28, 19.349], [7.429, 1.343, 24.566], [9.313, 6.588, 16.616], [3.927, 9.316, 24.369], [9.011, 1.181, 21.21], [2.284, 10.595, 22.738], [3.93, 6.594, 24.564], [0.209, 7.889, 17.437], [5.676, 9.365, 26.329], [9.446, 2.73, 15.606], [5.679, 4.116, 26.33], [0.424, 10.909, 20.948], [-1.324, 4.115, 26.327], [-1.321, 5.483, 24.854], [7.43, 8.068, 25.957], [7.43, 6.595, 24.566], [1.936, 2.806, 22.039], [7.544, 4.02, 22.217], [2.279, 4.891, 17.767], [4.842, 6.8, 16.44], [1.336, 2.274, 14.354], [-1.075, 2.819, 22.262], [4.536, 3.433, 18.079], [0.315, 9.595, 17.901], [7.52, 7.628, 20.488], [5.696, 10.493, 22.712], [2.181, 5.228, 22.744], [7.754, 10.057, 12.928], [10.178, 2.072, 14.261], [3.505, 4.858, 20.293], [5.288, 0.602, 16.227], [0.561, 10.434, 16.469], [5.294, 6.151, 13.896], [7.506, 10.279, 20.791], [4.065, 2.571, 14.587], [-1.294, 5.359, 22.658], [9.81, 0.404, 14.195], [1.675, 9.947, 18.832], [5.996, 6.86, 15.235], [7.526, 7.89, 17.267], [7.686, 3.463, 17.746], [9.314, 10.263, 18.505], [-0.539, 4.826, 17.326], [7.092, 2.244, 21.501], [6.772, 7.458, 18.838], [0.939, 7.731, 13.111], [9.002, 4.262, 18.856], [3.125, 3.929, 18.84], [3.782, 1.089, 15.668], [8.017, 9.722, 14.84], [8.735, 6.355, 18.708], [3.914, 10.292, 20.683]]}, "run_times": ["melt and quench of 2 cells with the learned potential PET-MAD, 64 runs (178 atoms): 2,289 to 5,426 s each on 4 vCPUs (AMD EPYC, Intel Xeon).", "r²SCAN relaxation, 127 runs (178 atoms): 216 to 880 s each on 16 vCPUs (AMD EPYC, Intel Xeon).", "HSE06 single point, 4 runs (178 atoms): 954 to 1,669 s each on 16 vCPUs (AMD EPYC, Intel Xeon)."]}